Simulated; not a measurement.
{"formula": "K2BaBiH", "space_group": "P4/mmm", "property": "refractive index and optical absorption", "method": {"name": "r²SCAN+rVV10 by independent particles, moved to HSE06's gap, without excitons, local fields, phonons or spin–orbit coupling", "program": "dft", "known_error": "In our test on PbTe, whose gap spin–orbit coupling nearly closes, this method falsely made it a solar cell of 28% efficiency."}, "notes": ["If p, d or f levels of Bi form a band edge, spin–orbit coupling mixes them, which can shrink the spread between polarisations.", "The onsets share the error of HSE06's gap. In our tests on 56 compounds of Tl, Pb or Bi, HSE06 without spin–orbit coupling missed the measured gap by 0.5 eV on average, and was usually too wide.", "The remaining notes are on the crystal's structure and ground state.", "The ground state's two gaps alone don't show whether spin–orbit coupling has inverted the bands.", "Without spin–orbit coupling, the gap in r²SCAN+rVV10 of a compound of Pb, Bi or Po can be far wider than the real one, as it is in PbTe and Bi₂Te₃.", "With spin–orbit coupling a gap in r²SCAN+rVV10 is usually too narrow, unless the bands are inverted, so it needn't be nearer the real one than the gap without."], "caution": "Some of these results are doubtful; see the notes after them.", "structure": {"cell": {"a": 5.263, "c": 5.725}, "sites": [["K", "2e", 0, 0.5, 0.5], ["Ba", "1a", 0, 0, 0], ["Bi", "1c", 0.5, 0.5, 0], ["H", "1b", 0, 0, 0.5]], "relaxed_in": "r²SCAN+rVV10", "starting_structure": "a calculated one from the Alexandria database"}, "values": {"refractive_index_at_long_wavelengths": 2.74, "electronic_permittivity": 7.52, "refractive_index_at_589_nm": 3.17, "refractive_index_at_589_nm_by_polarisation": {"across c": 3.3, "along c": 2.92}, "birefringence_at_long_wavelengths": 0.401, "birefringence_at_589_nm": 0.382, "abbe_number": null, "onset_of_direct_absorption_at_1_per_μm_eV": 1.16, "onset_above_band_gap_eV": 0.16, "onset_of_direct_absorption_at_10_per_μm_eV": 1.83, "direct_absorption_at_589_nm_per_μm": 14, "efficiency_of_an_ideal_solar_cell_0.5_μm_thick_by_direct_absorption_percent": 26.8}, "ground_state": {"method": "r²SCAN+rVV10", "program": "dft", "energy_above_hull_meV_per_atom": 4, "magnetic_order": "none"}, "notes_on_the_results": {"notes": ["Spin–orbit coupling takes much of HSE06's gap, so this spectrum, which lacks it, may be far from the real one.", "Every transition is moved up by 0.20 eV, which makes the least direct gap 1.13 eV, as in HSE06. The band gap in HSE06 is 1.00 eV, and without phonons nothing is absorbed between the two.", "The transition across r²SCAN+rVV10's least direct gap, at Γ, is allowed: its Kane energy 2|p|²/m is 3.15 eV, as a mean over polarisations (4.7 across c and 0.00 along c). That is summed over the 2 transitions within about 0.03 eV of the lowest.", "Some polarisation reaches 1 per μm at 1.15 eV, and at 1.71 eV all of them do, a spread of 0.56 eV. By axis, it is first reached at 1.15 eV across c and 1.71 eV along c.", "Up to 8 eV, the mean ε₂, smoothed by 0.1 eV, has a peak of 12 at 3.1 eV.", "Light of 589 nm lies above the direct gap, so the index there is the real part of a complex one, which we haven't tested and which can change fast with the wavelength. The mean index rises by 0.1320 from 656 to 486 nm, for an Abbe number of 16.5, which doesn't count, since the crystal absorbs at or near those wavelengths.", "Sunlight (AM1.5G) offers 48.5 mA/cm² above the band gap of 1.00 eV, of which a film 500 nm thick on a mirror, with no reflection at its front, absorbs 41.5 by direct transitions. With only the radiative loss of a perfect absorber with that gap, a film's efficiency would be 26.8%.", "Spin–orbit coupling, which is left out, narrows the least direct gap by 0.58 eV, and may move the onsets by as much. A solar cell's efficiency could be far from this one.", "Spin–orbit coupling may invert these bands, which would make this spectrum's edge false."]}, "run_times": {"this_property": ["HSE06 single point with band energies (5 atoms, 5×5×5 k-mesh, bands at 2 k-points): 13 s on 16 vCPUs (Intel Xeon).", "r²SCAN+rVV10 single point with independent-particle optics (5 atoms, 192 k-points, 48-point k-mesh for the optics, 56 bands, k·p interpolation between the k-points): 28 s on 4 vCPUs (Intel Xeon).", "r²SCAN+rVV10 single point with independent-particle optics (5 atoms, 192 k-points, 1 k-point for the optics, 14 empty bands): 13 s on 4 vCPUs (Intel Xeon).", "Together these used 6.2 vCPU-minutes."]}}